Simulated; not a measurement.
{"formula": "Na2CaZrSi2O7F2", "space_group": "P2_1/c", "property": "relaxed structure and formation energy", "method": {"name": "r²SCAN", "program": "dft", "known_error": "On oxides and halides in our tests, it missed measured formation enthalpies by 0.07 eV per atom and volumes by 1% on average. Its competing phases and elements may have used any of our builds. Put on one zero, their energies agreed within 0.13 meV per atom in nine of ten, but about one magnetic run in fifty ended in another state."}, "notes": ["A learned potential took the relaxation's first steps, and DFT finished it. No distortion of lower symmetry was looked for, except any that an order of spins or orbitals brings, so the crystal may be unstable against one.", "The hull is built from a list of measured and predicted phases of these elements, in the same method. Most of those were relaxed by a learned potential and then loosely by DFT, which in a few left the potential's cell as it was.", "In our tests the cohesive energies of 22 transition metals missed by 0.4 eV per atom on average, and a compound carries its elements' errors in proportion.", "A label such as Na1 counts that element's sites, in the structure's order.", "Our list of phases has no other structure of this formula, so none was compared.", "The gap in r²SCAN is typically 20 to 30% too narrow, by our tests."], "structure": {"cell": {"a": 7.276, "b": 10.495, "c": 10.018, "beta": 89.93}, "sites": [["Na", "4e", 0.1139, 0.0743, 0.1182], ["Na", "4e", 0.3721, 0.5648, 0.3781], ["Ca", "4e", 0.1278, 0.7017, 0.1076], ["Zr", "4e", 0.3735, 0.197, 0.3892], ["Si", "4e", 0.097, 0.1193, 0.6697], ["Si", "4e", 0.3457, 0.6203, 0.8345], ["O", "4e", 0.1253, 0.6507, 0.8382], ["O", "4e", 0.1343, 0.5194, 0.226], ["O", "4e", 0.1625, 0.143, 0.5156], ["O", "4e", 0.1666, 0.2363, 0.7648], ["O", "4e", 0.381, 0.0245, 0.2861], ["O", "4e", 0.4126, 0.6464, 0.9859], ["O", "4e", 0.4221, 0.7285, 0.7333], ["F", "4e", 0.1331, 0.611, 0.5168], ["F", "4e", 0.3742, 0.1267, 0.9879]], "relaxed_in": "r²SCAN", "before_relaxation": {"source": "a measured one from the Crystallography Open Database", "space_group": "P2_1/c", "cell": {"a": 7.255, "b": 10.445, "c": 10.117, "beta": 90.04}, "sites": [["Na", "4e", 0.1231, 0.0743, 0.1231], ["Na", "4e", 0.3759, 0.5708, 0.3744], ["Ca", "4e", 0.126, 0.6999, 0.1052], ["Zr", "4e", 0.3753, 0.1997, 0.393], ["Si", "4e", 0.0995, 0.1215, 0.6702], ["Si", "4e", 0.3479, 0.6204, 0.8329], ["O", "4e", 0.1206, 0.6468, 0.8319], ["O", "4e", 0.1381, 0.5173, 0.2243], ["O", "4e", 0.1584, 0.1469, 0.5171], ["O", "4e", 0.1652, 0.2391, 0.766], ["O", "4e", 0.3842, 0.0261, 0.2852], ["O", "4e", 0.4091, 0.6499, 0.9811], ["O", "4e", 0.417, 0.7316, 0.7342], ["F", "4e", 0.1272, 0.611, 0.5106], ["F", "4e", 0.3745, 0.1203, 0.9837]]}}, "values": {"formation_energy_eV_per_atom": -3.254, "energy_above_hull_meV_per_atom": 0, "cohesive_energy_eV_per_atom": 5.98, "band_gap_eV": 5.54, "gap_is_direct": false, "least_direct_gap_eV": 5.6, "density_g_per_cm3": 3.33, "volume_Å3_per_atom": 12.75, "magnetic_order": "none", "dimensions_of_bonding": 3, "is_polar": false, "nearest_neighbours_Å": {"Si–O": 1.59, "Zr–O": 2.07, "Zr–F": 2.1, "Ca–F": 2.17, "Na–F": 2.2}, "neighbours": {"Na1": "3 F (1 at 2.20, 1 at 2.28 and 1 at 2.36 Å) and 3 O (1 at 2.46, 1 at 2.50 and 1 at 2.62 Å) [NaF₃O₃ octahedron, angles 71 to 110°; 2 more O at 3.16 to 3.23 Å]", "Na2": "3 F (1 at 2.28, 1 at 2.29 and 1 at 2.37 Å) and 3 O (1 at 2.36, 1 at 2.47 and 1 at 2.63 Å) [NaF₃O₃ octahedron, uneven bonds, angles 71 to 105°]", "Ca": "1 F at 2.17 Å and 7 O at 2.25 to 2.78 Å [distorted CaFO₇ hexagonal bipyramid]", "Zr": "5 O (2 at 2.07, 2 at 2.08 and 1 at 2.09 Å) and 1 F at 2.10 Å [ZrO₅F octahedron, angles 85 to 97°]", "Si1 and Si2": "4 O at 1.59 to 1.65 Å [SiO₄ tetrahedron, angles 100 to 115°]", "O1": "2 Si at 1.64 and 1.65 Å (157° apart) and 2 Ca at 2.75 and 2.78 Å", "O2": "1 Si at 1.59 Å, 1 Ca at 2.25 Å and 2 Na at 2.36 and 2.46 Å", "O3 and O6": "1 Si at 1.62 to 1.63 Å, 1 Zr at 2.07 Å (Si–O–Zr 147°) and 1 Ca at 2.47 to 2.52 Å", "O4 and O7": "1 Si at 1.62 to 1.63 Å, 1 Zr at 2.08 Å (Si–O–Zr 146 to 151°), 1 Na at 2.50 to 2.63 Å and 1 Ca at 2.58 to 2.59 Å", "O5": "1 Si at 1.62 Å, 1 Zr at 2.09 Å (Si–O–Zr 132°) and 2 Na at 2.47 and 2.62 Å", "F1": "1 Ca at 2.17 Å and 3 Na (1 at 2.20 and 2 at 2.28 Å)", "F2": "1 Zr at 2.10 Å and 3 Na (1 at 2.29, 1 at 2.36 and 1 at 2.37 Å)"}, "shortest_distances_of_other_pairs_Å": {"Si–Si": 3.22, "Na–Si": 3.26, "Ca–Si": 3.27, "Na–Na": 3.29, "Zr–Si": 3.38, "Na–Ca": 3.52, "Na–Zr": 3.54, "Ca–Zr": 3.63}, "lowest_mixture_of_other_formulas": [{"formula": "Na2ZrSi2O7", "space_group": "P-1", "share_of_atoms": 0.8, "formation_energy_eV_per_atom": -3.004, "structure_is_from": "the Materials Project"}, {"formula": "CaF2", "space_group": "Fm-3m", "share_of_atoms": 0.2, "formation_energy_eV_per_atom": -4.245, "structure_is_from": "the Materials Project"}], "energy_above_that_mixture_meV_per_atom": -2}, "measured": ["Measured at an unlisted temperature: a = 7.255 Å, b = 10.445 Å, c = 10.117 Å and β = 90.04° (Merlino et al., European Journal of Mineralogy, 1990; COD 9005035). The relaxed volume is 0.2% smaller. In the measured cell, the relaxed fractional coordinates put every atom within 0.09 Å of its measured place.", "Measured: density 3.33 g/cm³ (burpalite).", "Measured: volume 12.78 Å³/atom (diffraction)."], "notes_on_the_results": {"notes": ["Through its 3 O and 3 F, Na1 shares edges with 4 Na, 1 Ca and 1 Zr, and corners with 2 Ca, 1 Zr and 3 Si. Through its 3 O and 3 F, Na2 shares edges with 4 Na, 1 Ca and 1 Zr, and corners with 1 Ca, 2 Zr and 3 Si. Through its 7 O and 1 F, Ca shares edges with 2 Na, 2 Zr and 4 Si, and corners with 3 Na, 2 Ca and 1 Si. Through its 5 O and 1 F, Zr shares edges with 2 Na and 2 Ca, and corners with 3 Na and 5 Si. Through its 4 O, Si1 shares edges with 2 Ca, and corners with 3 Na, 1 Ca, 2 Zr and 1 Si (Si–O–Si 157°). Through its 4 O, Si2 shares edges with 2 Ca, and corners with 3 Na, 3 Zr and 1 Si (Si–O–Si 157°).", "The formation energy is relative to bcc Na, fcc Ca, ω-Zr (lower in r²SCAN than its usual form), diamond Si, O₂ molecules and F₂ molecules.", "The relaxed crystal is itself among the listed phases, one from the Materials Project, and the Materials Project or the COD lists a sample in its space group.", "No moments survive from a start with parallel spins.", "The band gap is indirect, from a point near k = (0.5, 0.24, 0) to Γ. The least direct gap lies at a point near k = (0, 0.22, 0). Here k is in the reciprocal axes of the conventional cell."]}, "run_times": {"relaxation_and_ground_state": ["The learned potential PET-MAD, first guess at the structure, which DFT may not use (60 atoms): 17 s on 4 vCPUs (AMD EPYC).", "r²SCAN single point, 2 runs (60 atoms): 21 s (16 k-points, spin-polarised) and 22 s (54 k-points) on 16 vCPUs (AMD EPYC).", "r²SCAN relaxation (60 atoms, 16 k-points, 6 steps): 25 s on 16 vCPUs (AMD EPYC).", "r²SCAN single point with band energies, 2 runs (60 atoms, 16 k-points): 24 s (bands at 23 k-points) and 52 s (bands at 60 k-points) on 16 vCPUs (AMD EPYC).", "Together these used 40 vCPU-minutes."]}}